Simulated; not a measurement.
{"formula": "C5H7BrO2", "space_group": "P2_12_12_1", "property": "electric field gradients and quadrupole couplings", "method": {"name": "r²SCAN+rVV10", "program": "dft", "known_error": "In our tests on 74 crystals, 83 quadrupole couplings of various elements lay typically 10% from the measured ones, and within 25% four times in five, though small ones can be far off."}, "notes": ["The gradients are for atoms at rest. Vzz is the tensor's principal value of largest size. A coupling is the size of eQVzz/h, for the isotope's tabulated quadrupole moment Q (Stone, IAEA, INDC(NDS)-0833, 2021). A site's number counts its element's sites in the structure's order.", "Our tests had no ²H. Where water or a CH₃, NH₃ or NH₄ group turns, a measured coupling is an average, and can be far smaller.", "The remaining notes are on the crystal's structure and ground state.", "In a crystal of molecules, the gap in r²SCAN+rVV10 was typically 35 to 45% narrower than by G₀W₀ in our tests."], "caution": "Some of these results are doubtful; see the notes after them.", "structure": {"cell": {"a": 4.182, "b": 11.285, "c": 12.328}, "sites": [["C", "4a", 0.0034, 0.0823, 0.0385], ["C", "4a", 0.012, 0.2384, 0.1624], ["C", "4a", 0.0903, 0.9903, 0.1246], ["C", "4a", 0.1201, 0.1602, 0.2567], ["C", "4a", 0.2407, 0.9566, 0.7213], ["H", "4a", 0.0884, 0.6381, 0.1932], ["H", "4a", 0.1299, 0.4496, 0.3453], ["H", "4a", 0.1423, 0.5415, 0.5246], ["H", "4a", 0.1371, 0.8109, 0.3081], ["H", "4a", 0.207, 0.7944, 0.8084], ["H", "4a", 0.2204, 0.1194, 0.0017], ["H", "4a", 0.2197, 0.2749, 0.1198], ["O", "4a", 0.0267, 0.006, 0.7703], ["O", "4a", 0.1799, 0.6731, 0.4122], ["Br", "4a", 0.17, 0.1385, 0.557]], "relaxed_in": "r²SCAN+rVV10", "starting_structure": "a measured one from the Crystallography Open Database"}, "values": {"sites": {"C1": {"Vzz_1e21_V_per_m2": 3.61, "asymmetry": 0.59}, "C2": {"Vzz_1e21_V_per_m2": 3.92, "asymmetry": 0.38}, "C3": {"Vzz_1e21_V_per_m2": 4.39, "asymmetry": 0.18}, "C4": {"Vzz_1e21_V_per_m2": 0.79, "asymmetry": 0.99}, "C5": {"Vzz_1e21_V_per_m2": 5.27, "asymmetry": 0.14}, "H1": {"Vzz_1e21_V_per_m2": 2.65, "asymmetry": 0.03, "isotope": "2H", "quadrupole_coupling_size_MHz": 0.183, "highest_NQR_line_MHz": 0.139}, "H2": {"Vzz_1e21_V_per_m2": 2.55, "asymmetry": 0.03, "isotope": "2H", "quadrupole_coupling_size_MHz": 0.176, "highest_NQR_line_MHz": 0.134}, "H3": {"Vzz_1e21_V_per_m2": 2.68, "asymmetry": 0.07, "isotope": "2H", "quadrupole_coupling_size_MHz": 0.185, "highest_NQR_line_MHz": 0.142}, "H4": {"Vzz_1e21_V_per_m2": 2.67, "asymmetry": 0.07, "isotope": "2H", "quadrupole_coupling_size_MHz": 0.185, "highest_NQR_line_MHz": 0.142}, "H5": {"Vzz_1e21_V_per_m2": 2.72, "asymmetry": 0.03, "isotope": "2H", "quadrupole_coupling_size_MHz": 0.188, "highest_NQR_line_MHz": 0.143}, "H6": {"Vzz_1e21_V_per_m2": 2.59, "asymmetry": 0.06, "isotope": "2H", "quadrupole_coupling_size_MHz": 0.179, "highest_NQR_line_MHz": 0.137}, "H7": {"Vzz_1e21_V_per_m2": 2.61, "asymmetry": 0.06, "isotope": "2H", "quadrupole_coupling_size_MHz": 0.181, "highest_NQR_line_MHz": 0.138}, "O1": {"Vzz_1e21_V_per_m2": -17.8, "asymmetry": 0.28, "isotope": "17O", "quadrupole_coupling_size_MHz": 11.0, "highest_NQR_line_MHz": 3.26}, "O2": {"Vzz_1e21_V_per_m2": -18.3, "asymmetry": 0.9, "isotope": "17O", "quadrupole_coupling_size_MHz": 11.3, "highest_NQR_line_MHz": 3.04}, "Br": {"Vzz_1e21_V_per_m2": 72.6, "asymmetry": 0.03, "Vzz_axis": "towards a neighbouring C", "isotope": "79Br", "quadrupole_coupling_size_MHz": 542, "highest_NQR_line_MHz": 271}}}, "ground_state": {"method": "r²SCAN+rVV10", "program": "dft", "energy_above_hull_meV_per_atom": 239, "magnetic_order": "none"}, "notes_on_the_results": {"notes": ["By Löwdin's projections, Br's p orbital along the axis of Vzz holds 1.22 electrons, and the two across it 1.95 each on average. These counts move charge from anions to cations, so they compare only between sites with like neighbours, and to about 0.03 electron. They can explain a change of tens of percent in a gradient, but no smaller one.", "Where the asymmetry is near 1, Vzz's sign and axis say little.", "The remaining notes are on the crystal's structure and ground state.", "Its volume ends 5% smaller than in the measured structure from which it began. The calculation leaves out thermal and zero-point expansion."]}, "run_times": {"this_property": ["r²SCAN+rVV10 single point with electric field gradients (60 atoms, 84 k-points): 30 s on 16 vCPUs (AMD EPYC).", "r²SCAN+rVV10 single point (60 atoms, 84 k-points): 52 s on 16 vCPUs (AMD EPYC).", "Together these used 22 vCPU-minutes."]}}